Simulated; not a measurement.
{"formula": "BaBiO2I", "space_group": "Cmcm", "property": "surface energy and band edges", "of": {"face": "(0 1 0)", "termination": "half a plane of I, with Ba at 2.09 Å and Bi at 2.56 Å beneath it as cut"}, "method": {"name": "r²SCAN on a slab, with HSE06 for the band edges that are marked so", "program": "dft", "known_error": "In our tests on ten faces, ionisation energies were on average 0.4 eV off in HSE06 and 0.8 in r²SCAN, and up to 1.1 and 1.7 too low (MgO), and seven faces' affinities 0.3 and 0.4 eV off on average, and up to 0.9 and 1.2; the surface energy is untested."}, "notes": ["The band edges are the crystal's own, and leave out the face's states in the gap.", "The cut leaves half of one plane on each side, and a face that ends in a whole plane can have very different values.", "The cut breaks 11.2 Ba–I (3.75 Å) bonds per nm², for the two new faces together.", "The slab is bare and stoichiometric. A learned potential (PET-OMat) chose its cut and starting positions, from which r²SCAN relaxed it, with its middle held. A reconstruction may have been missed.", "The remaining notes are on the crystal's structure and ground state.", "With spin–orbit coupling a gap in r²SCAN is usually too narrow, so it needn't be nearer the real one than the gap without."], "values": {"surface_energy_J_per_m2": 0.25, "ionisation_energy_eV": 6.68, "electron_affinity_eV": 3.25, "ionisation_energy_hse06_eV": 7.11, "electron_affinity_hse06_eV": 3.11, "gap_at_face_eV": 3.33, "filled_surface_states_above_valence_top_eV": 0.1, "tensile_surface_stress_averaged_over_directions_N_per_m": 0.1, "outer_atoms_move_out_from_slab_middle_A": {"I": -0.25}}, "structure": {"cell": {"a": 6.11, "b": 14.274, "c": 5.864}, "sites": [["Ba", "4c", 0, 0.1009, 0.25], ["Bi", "4c", 0, 0.432, 0.25], ["O", "8e", 0.2785, 0, 0], ["I", "4c", 0, 0.7527, 0.25]], "relaxed_in": "r²SCAN", "starting_structure": "a measured one from the Crystallography Open Database", "slab": {"atoms": 30, "thickness_A": 21.4, "surface_cell": {"a": 5.86, "b": 6.11, "gamma": 90.0}}}, "ground_state": {"method": "r²SCAN", "program": "dft", "energy_above_hull_meV_per_atom": 0, "magnetic_order": "none"}, "notes_on_the_results": {"notes": ["The values leave out spin–orbit coupling, which takes the crystal's gap from 3.43 to 3.13 eV, and can move both band edges.", "The remaining notes are on the crystal's structure and ground state.", "Without spin–orbit coupling, a wide gap in r²SCAN of an oxide of Bi is typically within about 10% of the measured edge of absorption."]}, "run_times": {"this_property": ["The learned potential PET-OMat, first guess at the structure, which DFT may not use (10 atoms): 8 s on 4 vCPUs (AMD EPYC).", "The learned potential PET-OMat, screening and relaxations of candidate slabs, 3 runs (at most 128 atoms): from 38 s (1 face) to 2.9 min (14 faces) on 16 vCPUs (Intel Xeon), summing to 4.4 min.", "r²SCAN relaxation in a fixed cell, 6 runs (cell with vacuum): from 9 s (30 atoms, 9 k-points, 2 steps) to 28 s (30 atoms, 6 k-points, 6 steps) on 16 vCPUs, summing to 2.1 min.", "r²SCAN single point, 9 runs: from 14 s (10 atoms, 56 k-points) to 75 s (30 atoms, 8 k-points, cell with vacuum) on 4 vCPUs (Intel Xeon), summing to 5.7 min.", "r²SCAN single point, 3 runs (cell with vacuum): from 25 s (50 atoms, 8 k-points) to 43 s (30 atoms, 12 k-points) on 16 vCPUs, summing to 95 s.", "r²SCAN single point with band energies, 3 runs (cell with vacuum): from 34 s (30 atoms, 16 k-points, bands at 22 k-points) to 75 s (50 atoms, 8 k-points, bands at 18 k-points) on 16 vCPUs (Intel Xeon), summing to 2.9 min.", "r²SCAN single point with band energies, 2 runs (10 atoms, bands at 1 k-point): 10 s (24 k-points) and 11 s (36 k-points) on 4 vCPUs (Intel Xeon).", "HSE06 single point with band energies (10 atoms, 24 k-points, bands at 4 k-points): 15 s on 16 vCPUs (Intel Xeon).", "HSE06 single point, 3 runs (6 k-points, cell with vacuum): from 28 s (20 atoms) to 2.3 min (30 atoms) on 16 vCPUs (Intel Xeon), summing to 3.8 min.", "Together these used 4.4 vCPU-hours.", "These runs were for 3 cuts of its faces together."]}}